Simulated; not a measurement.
{"formula": "Sr2PbMnCl8", "space_group": "P2/m", "property": "relaxed structure and formation energy", "method": {"name": "r²SCAN+U+rVV10 (U = 1.7 eV on Mn)", "program": "dft", "known_error": "On oxides and halides with a U in our tests, it missed measured formation enthalpies by 0.03 eV per atom and volumes by 2% on average. Its competing phases and elements may have used any of our builds. Put on one zero, their energies agreed within 0.13 meV per atom in nine of ten, but about one magnetic run in fifty ended in another state."}, "notes": ["A learned potential took the relaxation's first steps, and DFT finished it. No distortion of lower symmetry was looked for, except any that an order of spins or orbitals brings, so the crystal may be unstable against one.", "The values with spin–orbit coupling rest on a further run, with no atom moved and the spins started along c. All the others leave it out. In our tests on four compounds of Pb, formation energies lay 0.12 eV per atom below measured enthalpies on average without the coupling, and 0.03 below with it.", "The hull is built from a list of measured and predicted phases of these elements, in the same method. Most of those were relaxed by a learned potential and then loosely by DFT, which in a few left the potential's cell as it was.", "The energies of the metals with a U, and of O₂, F₂ and Cl₂, each have a shift that is fitted to measured formation enthalpies.", "A label such as Cl1 counts that element's sites, in the structure's order.", "Our list of phases has no other structure of this formula, so none was compared.", "Its gap is called direct or indirect in the zone of the magnetic cell, which is twice as large as the crystal's primitive cell and folds its bands.", "In our tests on five chlorides and bromides, the gap in r²SCAN with a U was up to 1.5 eV too narrow.", "With spin–orbit coupling a gap in r²SCAN+U+rVV10 is usually too narrow, so it needn't be nearer the real one than the gap without.", "r²SCAN+U+rVV10 can choose the wrong magnetic order, or give one to a crystal that really has none."], "caution": "Some of these results are doubtful; see the notes after them.", "structure": {"cell": {"a": 6.313, "b": 8.53, "c": 6.483, "beta": 89.64}, "sites": [["Sr", "2i", 0, 0.2607, 0], ["Pb", "1g", 0.5, 0, 0.5], ["Mn", "1h", 0.5, 0.5, 0.5], ["Cl", "2m", 0.2479, 0, 0.8639], ["Cl", "2n", 0.266, 0.5, 0.8247], ["Cl", "4o", 0.2704, 0.2766, 0.3579]], "relaxed_in": "r²SCAN+U+rVV10 (U = 1.7 eV on Mn)", "before_relaxation": {"source": "a calculated one from the Alexandria database", "space_group": "P2/m", "cell": {"a": 6.452, "b": 8.623, "c": 6.64, "beta": 90.05}, "sites": [["Sr", "2i", 0, 0.2618, 0], ["Pb", "1g", 0.5, 0, 0.5], ["Mn", "1h", 0.5, 0.5, 0.5], ["Cl", "2m", 0.2266, 0, 0.8417], ["Cl", "2n", 0.2457, 0.5, 0.8068], ["Cl", "4o", 0.2896, 0.2791, 0.3416]]}}, "values": {"formation_energy_eV_per_atom": -2.11, "energy_above_hull_meV_per_atom": 75, "band_gap_eV": 4.17, "gap_is_direct": false, "least_direct_gap_eV": 4.25, "density_g_per_cm3": 3.43, "volume_Å3_per_atom": 29.09, "magnetic_order": "antiferromagnetic", "kind_of_order_is_decided_in_this_method": false, "net_moment_μB_per_formula_unit": 0.0, "formation_energy_with_spin_orbit_eV_per_atom": -2.083, "band_gap_with_spin_orbit_eV": 3.65, "dimensions_of_bonding": 3, "is_polar": false, "nearest_neighbours_Å": {"Mn–Cl": 2.56, "Pb–Cl": 2.84, "Sr–Cl": 2.86}, "neighbours": {"Sr": "6 Cl (2 at 2.86, 2 at 2.87 and 2 at 2.89 Å) [SrCl₆ octahedron, angles 78 to 97°]", "Pb": "6 Cl (2 at 2.84 and 4 at 2.92 Å) [PbCl₆ octahedron, angles 72 to 108°]", "Mn": "6 Cl (2 at 2.56 and 4 at 2.57 Å) [MnCl₆ octahedron, angles 84 to 96°]", "Cl1": "1 Pb at 2.84 Å and 2 Sr at 2.86 Å", "Cl2": "1 Mn at 2.56 Å and 2 Sr at 2.87 Å", "Cl3": "1 Mn at 2.57 Å, 1 Sr at 2.89 Å and 1 Pb at 2.92 Å"}, "lowest_mixture_of_other_formulas": [{"formula": "SrCl2", "space_group": "Pnma", "share_of_atoms": 0.5, "formation_energy_eV_per_atom": -2.857, "structure_is_by_analogy": true}, {"formula": "PbCl2", "space_group": "Pnma", "share_of_atoms": 0.25, "formation_energy_eV_per_atom": -1.389, "structure_is_from": "the Materials Project"}, {"formula": "MnCl2", "space_group": "R-3m", "share_of_atoms": 0.25, "formation_energy_eV_per_atom": -1.635, "structure_is_from": "the Materials Project"}], "energy_above_that_mixture_meV_per_atom": 75}, "notes_on_the_results": {"notes": ["The lowest orders that were compared lie within 1 meV per magnetic atom of each other, so in this method the crystal would order only below about 10 K, if at all, unless other pairs of spins couple more strongly.", "Through its 6 Cl, Sr shares edges with 2 Sr, and corners with 4 Pb and 4 Mn. Through its 6 Cl, Pb shares edges with 2 Mn, and corners with 8 Sr. Through its 6 Cl, Mn shares edges with 2 Pb, and corners with 8 Sr.", "The formation energy is relative to fcc Sr (ferromagnetic in r²SCAN+rVV10, unlike the real metal; the moments lower that metal by about 8 meV per Sr atom), fcc Pb, Mn's fitted energy and Cl₂'s fitted energy.", "The SrCl₂ in the mixture lies 9 meV per atom below a measured form, which is in space group Fm-3m (COD 1541509).", "The magnetic order is undecided, since the lowest states are too close to rank with confidence.", "The gap depends on the order: in r²SCAN+U+rVV10 and on the same k-points, another state, with a net moment of 5.0 μB per formula unit, has a gap that is 0.11 eV narrower.", "Occupations of the d shells' natural orbitals, out of 1 for each spin, with U = 1.7 eV on Mn: Mn, majority 1.00 × 3, 0.99 × 2 and minority 0.09, 0.08, 0.02 × 3."]}, "run_times": {"relaxation_and_ground_state": ["The learned potential PET-OMat, first guess at the structure, which DFT may not use (12 atoms): 8 s on 4 vCPUs (Intel Xeon).", "r²SCAN+U+rVV10 single point, 5 runs (12 atoms, spin-polarised): from 16 s (36 k-points, light settings) to 33 s (36 k-points) on 4 vCPUs (Intel Xeon), summing to 1.9 min.", "r²SCAN+U+rVV10 single point, 9 runs (spin-polarised): from 8 s (24 atoms, 18 k-points, light settings) to 26 s (12 atoms, 108 k-points) on 16 vCPUs, summing to 2.2 min.", "r²SCAN+U+rVV10 relaxation (12 atoms, 36 k-points, spin-polarised, 6 steps): 13 s on 16 vCPUs (Intel Xeon).", "r²SCAN+U+rVV10 single point with band energies, 4 runs (24 atoms, spin-polarised): from 19 s (12 k-points, bands at 9 k-points) to 56 s (54 k-points, bands at 41 k-points) on 16 vCPUs (Intel Xeon), summing to 2.4 min.", "r²SCAN+U+rVV10+SOC single point with band energies, 2 runs (24 atoms, 12 k-points): 45 s (bands at 9 k-points) and 70 s (with a search for the band edges over many further k-points) on 16 vCPUs (Intel Xeon).", "Together these used 1.9 vCPU-hours."]}}